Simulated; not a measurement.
{"film": "amorphous Zn₂SiO₄", "gas": "NH₃", "bond": "Si–O", "reaction": "Si–O + NH₃ → Si–NH₂ + H–O", "method": "Plane-wave PAW DFT in VASP 6.6.1, at Γ, in fixed periodic cells with one molecule and no spin. The learned potential PET-MAD, with D3(BJ), proposed paths from each bond's roomiest sides, chose the bonds that DFT repeats, and chose the optimiser's steps. r²SCAN+rVV10 converged every minimum and saddle on its own forces at 400 eV, and relaxed down both sides of each saddle. Vibrations, and the energies that an outcome or a doubt quotes, are also at those settings. The other energies are single points at those structures, at 600 eV and with harder PAW datasets for most non-metals, in r²SCAN+rVV10, r²SCAN, rev-vdW-DF2 and PBE0-D3(BJ), of which the last three may prefer other structures. The top and the products were also tried as a triplet and with opposed spins, in r²SCAN+rVV10.", "cells": "The film is modelled by 5 periodic cells, with no surface, which were chosen from 8 for a low energy and a wide gap. They were quenched from the melt, with springs to keep hot anions from pairing: 5 by the learned potential NEP89, under 1 GPa, at a median of about 8 K/ps. The learned potential PET-MAD-S 1.6 then annealed each briefly and kept whichever of 320 or more local disturbances lowered it, and r²SCAN+rVV10 relaxed it to zero stress. This record uses 3 of them, with their atoms relaxed again in VASP.", "atoms_in_a_cell": {"O": 64, "Si": 16, "Zn": 32}, "check_against_measurements": "These reactions missed our check against the literature, which is thin, and covers only H₂O and H₂ at Si–O, Ge–O, Si–Si and Si–N. With zero-point energies, r²SCAN+rVV10's lowest energies of reaction were 0.5 to 1.6 eV under four measured enthalpies, in silica, a sodium silicate and amorphous silicon, with one sign right. That mean error of 1.1 eV, or 530% of their size, misses both our first mark of 35% and the looser 0.3 eV that replaced it. Looking afterwards, we found each measured value between our lowest and typical ones, so these quickly made cells' most strained bonds are probably weaker than those that such measurements see. Only two of three measured orders were right, as H₂ came out harder to free from silicon than from its nitride. Two barriers met their mark of 25% on average, which says little: H₂'s release from silicon was 36% too high, and SiO₂'s typical barrier for H₂O matched a value that a model only extrapolates from the growth of cracks.", "known_errors": "In 14 such reactions of small molecules, all four functionals put the top too low against CCSD(T), by 0.16 to 0.23 eV on average (12 to 18%). So their agreement doesn't bound the error, and a rate may be 10³ to 10⁴ times too high at 25 °C, though tunnelling would raise the true one. Their energies of reaction were 0.03 to 0.05 eV off (4 to 8%). At 26 bonds in films, none of them a sulphide or selenide, our second DFT code agreed in r²SCAN+rVV10 to about 0.01 eV (1 to 2%). So did a 2×2×2 mesh, but for In₂O₃ and silicon's Si–Si, where it was 0.05 to 0.08 eV higher (3 to 13%). The search can miss the molecule's lowest pose near a bond, which leaves a barrier too low. The rest is by the learned potential. In a cell twice as wide, tops moved by 0.05 eV on average (3%) and products by 0.08 eV (13%), mostly down. The choice of random bonds leaves a typical value unsure by about 0.2 eV (11% of a top, and 27% of an energy of reaction), and a lowest value depends on these cells' few most strained bonds. The search is less sure in a film with a metal. In three of six such cases, twice the effort found a top or products 0.3 to 0.4 eV lower (about half the lowest values' mean size). It moved medians by up to 0.4 eV (45% of their mean size) for H₂O, and by up to 1.9 eV (160%) for HBr in Al₂O₃, so a large molecule's typical values in a dense film mean little.", "definitions": "The molecule H–Y splits across one of the film's bonds M–X, to give M–Y and X–H. Here M is Si, X is O, and Y is the molecule's N. In a silicate X may have no second Si, so that the reaction there cuts no bridge between two Si. Energies over the free gas include the strain of making room in a cell of fixed volume, which a surface would spare, and which can outweigh the bonds' own energies in a dense film or for a large molecule. The molecule reacts alone, inside the film. A second molecule, a surface, a charge or a radical can lower the barrier greatly. Other reactions, as where H goes to an atom that isn't bonded to M, weren't searched, and may be easier or end lower. These products too may lie lower once they have moved further apart. The top is the path's highest saddle, and the barrier counts from the lowest minimum found before it, which is usually the intact molecule near the bond or bound to M. Its way through the film to that minimum isn't included, and may be the slower step. The potential also proposed other forms of the molecule and of the products near the path's two ends, and the ways between those and the path weren't followed. The energy of reaction is that of the products' lowest form found. Where the film relaxed lower once the gas was taken away, energies count from that. Rates are for one bond, by harmonic transition-state theory, with no tunnelling or back reaction. Only the molecule, M, X and X's own H vibrate, none more softly than 60 cm⁻¹. A prefactor goes with the barrier as given, and so holds the zero-point term. The rate at 1 bar is the rate once there times the chance that a molecule is there, in equilibrium with an ideal gas, and free energies have each gas at 1 bar. The film needn't last at these temperatures.", "search": "The cells have 192 such bonds. The potential searched 24 at random, and 24 more whose tops or products were their cell's lowest in a quicker look at the rest. At the random ones it found a saddle at 24. Those counts aren't DFT's.", "summary_eV": {"the lowest top over the free gas": {"r²SCAN+rVV10": 0.23, "r²SCAN": 0.57, "rev-vdW-DF2": 0.46, "PBE0-D3(BJ)": 0.23, "note": "With the gas taken from the path's start, the film relaxes to a form 0.23 eV over its first, so energies over the bare film may be too high by as much, and the barrier off by as much."}, "the barrier at the bond with the lowest top": {"r²SCAN+rVV10": 1.11, "r²SCAN": 1.11, "rev-vdW-DF2": 1.06, "PBE0-D3(BJ)": 1.08, "note": "With the gas taken from the path's start, the film relaxes to a form 0.23 eV over its first, so energies over the bare film may be too high by as much, and the barrier off by as much."}, "the lowest energy of reaction": {"r²SCAN+rVV10": -0.41, "r²SCAN": -0.07, "rev-vdW-DF2": -0.4, "PBE0-D3(BJ)": -0.32}, "a typical top over the free gas": {"r²SCAN+rVV10": 1.96, "r²SCAN": 2.29, "rev-vdW-DF2": 2.05, "PBE0-D3(BJ)": 2.0, "note": "It's over 3 bonds. M and X stay bonded at 2 of them. A doubt at one of them: The path's stretches weren't all joined by saddles' own descents, so it may have a further hump."}, "a typical barrier": {"r²SCAN+rVV10": 1.59, "r²SCAN": 1.59, "rev-vdW-DF2": 1.53, "PBE0-D3(BJ)": 1.58, "note": "It's over 3 bonds. M and X stay bonded at 2 of them. A doubt at one of them: The path's stretches weren't all joined by saddles' own descents, so it may have a further hump."}, "a typical energy of reaction": {"r²SCAN+rVV10": 1.28, "r²SCAN": 1.62, "rev-vdW-DF2": 1.25, "PBE0-D3(BJ)": 1.36, "note": "It's over 3 bonds. M and X stay bonded at 2 of them."}}, "methods_agree_on": {"the sign of the lowest energy of reaction": true, "the sign of a typical energy of reaction": true, "the order of the bonds' tops": false, "the order of their energies of reaction": false}, "bonds": [{"cell": 1, "atoms_M_and_X": [70, 38], "chosen_for": "a low top", "outcome": "The path has one saddle. The molecule rests on another atom than M, and the barrier includes its move from there, where it may split more easily. The products' lowest form is 0.09 eV under the path's own end. M and X are still bonded at the path's end, so any barrier to their parting isn't included.", "over_the_free_gas_and_the_bare_film_eV": {"before the top": {"r²SCAN+rVV10": -0.88, "r²SCAN": -0.54, "rev-vdW-DF2": -0.6, "PBE0-D3(BJ)": -0.85}, "top": {"r²SCAN+rVV10": 0.23, "r²SCAN": 0.57, "rev-vdW-DF2": 0.46, "PBE0-D3(BJ)": 0.23}, "products": {"r²SCAN+rVV10": -0.37, "r²SCAN": -0.03, "rev-vdW-DF2": 0.02, "PBE0-D3(BJ)": -0.3}}, "barrier_eV": {"r²SCAN+rVV10": 1.11, "r²SCAN": 1.11, "rev-vdW-DF2": 1.06, "PBE0-D3(BJ)": 1.08}, "r²SCAN+rVV10": {"zero-point_energies_to_add_eV": {"before the top": 0.16, "top": 0.08, "products": 0.13}, "top's_imaginary_wavenumber_with_the_rest_of_the_film_held_per_cm": 279, "bare_film": {"M's_neighbours_Å": "O 1.60, O 1.63, O 1.64, O 1.65", "X's_neighbours_Å": "Si 1.60, Zn 1.93", "angles_at_X_from_M_degrees": [109], "distances_Å": {"M–X": 1.6}, "Bader_charges": {"M": 3.22, "X": -1.5}, "gap_at_Γ_eV": {"r²SCAN+rVV10": 2.72, "PBE0-D3(BJ)": 4.84}}, "before the top": {"distances_Å": {"M–X": 1.63, "M–Y": 3.21, "Y–H": 1.03, "X–H": 1.75}, "Bader_charges": {"M": 3.22, "X": -1.49, "Y": -1.32, "H": 0.49}, "Y's_neighbours_Å": "H 1.02, H 1.02, H 1.03, Zn 2.00", "other_bonds_changed": {"made": {"Zn–N(Y)": 1}}, "gap_at_Γ_eV": {"r²SCAN+rVV10": 2.76, "PBE0-D3(BJ)": 4.86}}, "top": {"distances_Å": {"M–X": 1.7, "M–Y": 2.65, "Y–H": 1.76, "X–H": 1.0}, "Bader_charges": {"M": 3.2, "X": -1.47, "Y": -1.36, "H": 0.67}, "other_bonds_changed": {"made": {"Zn–N(Y)": 1}}, "gap_at_Γ_eV": {"r²SCAN+rVV10": 2.58, "PBE0-D3(BJ)": 4.47}}, "products": {"distances_Å": {"M–X": 3.05, "M–Y": 1.74, "Y–H": 2.75, "X–H": 0.97}, "Bader_charges": {"M": 3.2, "X": -1.25, "Y": -1.65, "H": 0.6}, "Y's_neighbours_Å": "H 1.02, H 1.03, Si 1.74, Zn 2.14", "other_bonds_changed": {"made": {"O(X)–Zn": 1, "Zn–N(Y)": 1}}, "gap_at_Γ_eV": {"r²SCAN+rVV10": 2.83, "PBE0-D3(BJ)": 4.95}}, "atoms_about_M_at_the_top_Å": "Si(M) 0.00 0.00 0.00; O -1.42 0.77 -0.10; O 0.92 0.65 1.18; O 0.97 0.32 -1.29; O(X) -0.22 -1.60 -0.52; H(H) -0.70 -2.01 0.26; N(Y) -0.57 -1.67 1.98; H -0.86 -0.98 2.68; H 0.35 -1.98 2.29; Zn 1.44 -2.71 -0.68; Zn -3.42 -1.23 0.08; O -3.19 -0.32 1.93; O -2.37 -2.96 0.04; Zn -2.06 -2.53 -2.19; Zn -1.76 -3.22 2.16; O 0.88 -4.45 -0.12; O 1.16 -3.95 2.51; O -2.18 -1.05 4.36", "rates": {"25 °C": {"log10_prefactor_per_s": 14.0, "log10_rate_once_there_per_s": -4.7, "log10_rate_at_1_bar_per_s": -4.7, "its_range_over_the_methods": [-6.1, -4.4], "free_energy_of_reaction_eV": 0.23}, "400 °C": {"log10_prefactor_per_s": 13.4, "log10_rate_once_there_per_s": 5.1, "log10_rate_at_1_bar_per_s": 2.3, "its_range_over_the_methods": [-0.3, 2.3], "free_energy_of_reaction_eV": 0.89}, "900 °C": {"log10_prefactor_per_s": 13.3, "log10_rate_once_there_per_s": 8.5, "log10_rate_at_1_bar_per_s": 3.4, "its_range_over_the_methods": [1.9, 3.4], "free_energy_of_reaction_eV": 1.71}}}, "doubts": ["Some of these results are doubtful; see the notes after them."], "notes_on_the_results": {"doubts": ["With the gas taken from the path's start, the film relaxes to a form 0.23 eV over its first, so energies over the bare film may be too high by as much, and the barrier off by as much."]}}, {"cell": 1, "atoms_M_and_X": [74, 49], "chosen_for": "a low top", "outcome": "The path has one saddle. The molecule rests on another atom than M, and the barrier includes its move from there, where it may split more easily. With the rest of the film held, the reacting atoms have no unstable vibration at the top, so their softest stands in for it, and any rate is rougher. M and X stay bonded in the products.", "over_the_free_gas_and_the_bare_film_eV": {"before the top": {"r²SCAN+rVV10": -0.9, "r²SCAN": -0.59, "rev-vdW-DF2": -0.46, "PBE0-D3(BJ)": -1.0}, "top": {"r²SCAN+rVV10": 0.56, "r²SCAN": 0.88, "rev-vdW-DF2": 0.91, "PBE0-D3(BJ)": 0.5}, "products": {"r²SCAN+rVV10": 0.21, "r²SCAN": 0.54, "rev-vdW-DF2": 0.42, "PBE0-D3(BJ)": 0.19}}, "barrier_eV": {"r²SCAN+rVV10": 1.46, "r²SCAN": 1.47, "rev-vdW-DF2": 1.37, "PBE0-D3(BJ)": 1.5}, "r²SCAN+rVV10": {"zero-point_energies_to_add_eV": {"before the top": 0.17, "top": 0.07, "products": 0.13}, "bare_film": {"M's_neighbours_Å": "O 1.62, O 1.63, O 1.63, O 1.64", "X's_neighbours_Å": "Si 1.63, Zn 1.99, Zn 2.05", "angles_at_X_from_M_degrees": [112, 141], "distances_Å": {"M–X": 1.63}, "Bader_charges": {"M": 3.22, "X": -1.49}, "gap_at_Γ_eV": {"r²SCAN+rVV10": 2.72, "PBE0-D3(BJ)": 4.84}}, "before the top": {"distances_Å": {"M–X": 1.62, "M–Y": 3.09, "Y–H": 1.02, "X–H": 2.69}, "Bader_charges": {"M": 3.22, "X": -1.49, "Y": -1.28, "H": 0.48}, "Y's_neighbours_Å": "H 1.02, H 1.02, H 1.02, Zn 1.93", "other_bonds_changed": {"made": {"O–Zn": 5, "Zn–N(Y)": 1}, "parted": {"O–Zn": 3, "O(X)–Zn": 1}}, "gap_at_Γ_eV": {"r²SCAN+rVV10": 2.85, "PBE0-D3(BJ)": 4.94}}, "top": {"distances_Å": {"M–X": 1.67, "M–Y": 2.62, "Y–H": 1.88, "X–H": 1.0}, "Bader_charges": {"M": 3.22, "X": -1.48, "Y": -1.3, "H": 0.67}, "other_bonds_changed": {"made": {"O–Zn": 5, "Zn–N(Y)": 1}, "parted": {"O–Zn": 3, "O(X)–Zn": 1}}, "gap_at_Γ_eV": {"r²SCAN+rVV10": 2.13, "PBE0-D3(BJ)": 4.03}}, "products": {"distances_Å": {"M–X": 1.68, "M–Y": 1.98, "Y–H": 2.35, "X–H": 1.0}, "Bader_charges": {"M": 3.22, "X": -1.46, "Y": -1.41, "H": 0.65}, "Y's_neighbours_Å": "H 1.02, H 1.03, Zn 1.92, Si 1.98", "other_bonds_changed": {"made": {"O–Zn": 6, "Zn–N(Y)": 1}, "parted": {"O–Zn": 4, "O(X)–Zn": 1}}, "gap_at_Γ_eV": {"r²SCAN+rVV10": 2.85, "PBE0-D3(BJ)": 4.92}}, "atoms_about_M_at_the_top_Å": "Si(M) 0.00 0.00 0.00; O 0.96 0.09 1.27; O 0.26 0.78 -1.40; O(X) -0.22 -1.63 -0.32; O -1.54 0.52 0.43; H(H) 0.73 -1.87 -0.54; N(Y) 2.32 -0.91 -0.83; H 2.48 0.09 -0.91; Zn -1.83 1.35 -1.57; Zn 0.93 -1.92 2.05; H 3.02 -1.23 -0.16; Zn -1.58 -3.02 -0.77; O 1.73 -3.19 0.80; O -2.74 -2.37 0.93; Zn 2.45 -1.70 -2.51; Si 0.59 -4.37 1.05; O -0.46 -4.51 -0.18; O 4.47 -2.98 -0.66", "rates": {"25 °C": {"log10_prefactor_per_s": 14.4, "log10_rate_once_there_per_s": -10.3, "log10_rate_at_1_bar_per_s": -10.3, "its_range_over_the_methods": [-11.6, -10.3], "free_energy_of_reaction_eV": 0.81}, "400 °C": {"log10_prefactor_per_s": 13.7, "log10_rate_once_there_per_s": 2.7, "log10_rate_at_1_bar_per_s": 0.0, "its_range_over_the_methods": [-2.6, 0.4], "free_energy_of_reaction_eV": 1.46}, "900 °C": {"log10_prefactor_per_s": 13.5, "log10_rate_once_there_per_s": 7.2, "log10_rate_at_1_bar_per_s": 2.2, "its_range_over_the_methods": [0.7, 2.4], "free_energy_of_reaction_eV": 2.29}}}, "doubts": ["Some of these results are doubtful; see the notes after them."], "notes_on_the_results": {"doubts": ["With the gas taken from the path's start, the film relaxes to a form 0.30 eV over its first, so energies over the bare film may be too high by as much, and the barrier off by as much."]}}, {"cell": 2, "atoms_M_and_X": [69, 4], "chosen_for": "being typical", "outcome": "The path has 2 saddles. The barrier counts from another minimum of the molecule's, which lies 1.28 eV under the path's start. The molecule rests on another atom than M, and the barrier includes its move from there, where it may split more easily. With the rest of the film held, the reacting atoms have no unstable vibration at the top, so their softest stands in for it, and any rate is rougher. The products' lowest form is 0.60 eV under the path's own end.", "over_the_free_gas_and_the_bare_film_eV": {"before the top": {"r²SCAN+rVV10": 0.81, "r²SCAN": 1.14, "rev-vdW-DF2": 1.09, "PBE0-D3(BJ)": 0.81}, "top": {"r²SCAN+rVV10": 2.18, "r²SCAN": 2.48, "rev-vdW-DF2": 2.46, "PBE0-D3(BJ)": 2.13}, "products": {"r²SCAN+rVV10": 1.2, "r²SCAN": 1.51, "rev-vdW-DF2": 1.41, "PBE0-D3(BJ)": 1.13}}, "barrier_eV": {"r²SCAN+rVV10": 1.37, "r²SCAN": 1.35, "rev-vdW-DF2": 1.37, "PBE0-D3(BJ)": 1.32}, "r²SCAN+rVV10": {"zero-point_energies_to_add_eV": {"before the top": 0.18, "top": 0.07, "products": 0.15}, "each_step's_start,_saddle_and_end_over_the_path's_start,_at_the_search's_settings,_eV": [[0.0, 0.04, -0.03], [0.01, 0.11, -0.28]], "bare_film": {"M's_neighbours_Å": "O 1.61, O 1.64, O 1.64, O 1.65", "X's_neighbours_Å": "Si 1.64, Zn 1.92, Zn 1.98", "angles_at_X_from_M_degrees": [121, 125], "distances_Å": {"M–X": 1.64}, "Bader_charges": {"M": 3.22, "X": -1.47}, "gap_at_Γ_eV": {"r²SCAN+rVV10": 2.75, "PBE0-D3(BJ)": 4.85}}, "before the top": {"distances_Å": {"M–X": 1.63, "M–Y": 3.29, "Y–H": 1.02, "X–H": 3.44}, "Bader_charges": {"M": 3.22, "X": -1.49, "Y": -1.34, "H": 0.46}, "Y's_neighbours_Å": "H 1.02, H 1.02, H 1.03, Zn 1.97", "other_bonds_changed": {"made": {"O–Zn": 1, "Zn–N(Y)": 1}, "parted": {"O–Zn": 1}}, "gap_at_Γ_eV": {"r²SCAN+rVV10": 2.8, "PBE0-D3(BJ)": 4.89}}, "top": {"distances_Å": {"M–X": 2.81, "M–Y": 1.77, "Y–H": 1.44, "X–H": 1.04}, "Bader_charges": {"M": 3.19, "X": -1.32, "Y": -1.6, "H": 0.61}, "other_bonds_changed": {"made": {"O(X)–Zn": 1, "O–Zn": 1}, "parted": {"O–Zn": 4}}, "gap_at_Γ_eV": {"r²SCAN+rVV10": 2.93, "PBE0-D3(BJ)": 5.05}}, "products": {"distances_Å": {"M–X": 2.62, "M–Y": 1.77, "Y–H": 3.0, "X–H": 0.97}, "Bader_charges": {"M": 3.19, "X": -1.31, "Y": -1.64, "H": 0.63}, "Y's_neighbours_Å": "H 1.03, H 1.03, Si 1.77, Zn 1.98", "other_bonds_changed": {"made": {"Zn–N(Y)": 1}, "parted": {"O–Zn": 3}}, "gap_at_Γ_eV": {"r²SCAN+rVV10": 2.86, "PBE0-D3(BJ)": 4.94}}, "atoms_about_M_at_the_top_Å": "Si(M) 0.00 0.00 0.00; O -1.49 -0.47 0.40; O 0.76 1.16 0.86; O -0.16 0.31 -1.61; N(Y) 1.13 -1.34 0.21; H(H) 0.46 -2.09 -0.83; H 1.21 -1.62 1.19; H 2.07 -1.17 -0.12; Zn -2.32 -0.38 -1.51; O(X) -0.39 -2.46 -1.29; Zn 2.00 2.07 -0.36; O -1.44 2.54 0.03; Zn 0.27 -1.26 -2.95; Zn -0.25 -3.47 0.36; O 2.18 -1.30 -2.42; O -0.48 -2.74 2.28; O 2.86 -0.73 2.19; O -2.28 -1.48 -3.15; Zn -0.76 -3.86 -2.51; Zn 2.56 -3.19 -2.57; O 0.37 -3.15 -3.82; O -2.65 -4.03 -2.28", "rates": {"25 °C": {"log10_prefactor_per_s": 14.6, "log10_rate_once_there_per_s": -8.5, "log10_rate_at_1_bar_per_s": -33.1, "its_range_over_the_methods": [-38.3, -32.4], "free_energy_of_reaction_eV": 1.82}, "400 °C": {"log10_prefactor_per_s": 13.8, "log10_rate_once_there_per_s": 3.6, "log10_rate_at_1_bar_per_s": -12.3, "its_range_over_the_methods": [-14.7, -12.0], "free_energy_of_reaction_eV": 2.49}, "900 °C": {"log10_prefactor_per_s": 13.6, "log10_rate_once_there_per_s": 7.7, "log10_rate_at_1_bar_per_s": -5.1, "its_range_over_the_methods": [-6.4, -4.9], "free_energy_of_reaction_eV": 3.34}}}, "doubts": ["Some of these results are doubtful; see the notes after them."], "notes_on_the_results": {"doubts": ["The path's stretches weren't all joined by saddles' own descents, so it may have a further hump."]}}, {"cell": 3, "atoms_M_and_X": [67, 2], "chosen_for": "being typical", "outcome": "The path has one saddle. The molecule rests on another atom than M, and the barrier includes its move from there, where it may split more easily. The products' lowest form is 0.24 eV under the path's own end. M and X stay bonded in the products.", "over_the_free_gas_and_the_bare_film_eV": {"before the top": {"r²SCAN+rVV10": 0.18, "r²SCAN": 0.52, "rev-vdW-DF2": 0.13, "PBE0-D3(BJ)": 0.31}, "top": {"r²SCAN+rVV10": 1.85, "r²SCAN": 2.19, "rev-vdW-DF2": 1.73, "PBE0-D3(BJ)": 1.97}, "products": {"r²SCAN+rVV10": 1.38, "r²SCAN": 1.72, "rev-vdW-DF2": 1.3, "PBE0-D3(BJ)": 1.52}}, "barrier_eV": {"r²SCAN+rVV10": 1.66, "r²SCAN": 1.67, "rev-vdW-DF2": 1.6, "PBE0-D3(BJ)": 1.66}, "r²SCAN+rVV10": {"zero-point_energies_to_add_eV": {"before the top": 0.16, "top": 0.06, "products": 0.14}, "top's_imaginary_wavenumber_with_the_rest_of_the_film_held_per_cm": 179, "film_relaxed_lower_by_eV": 0.13, "bare_film": {"M's_neighbours_Å": "O 1.61, O 1.63, O 1.63, O 1.65", "X's_neighbours_Å": "Si 1.63, Zn 1.91, Zn 1.97", "angles_at_X_from_M_degrees": [124, 129], "distances_Å": {"M–X": 1.63}, "Bader_charges": {"M": 3.22, "X": -1.48}, "gap_at_Γ_eV": {"r²SCAN+rVV10": 2.66, "PBE0-D3(BJ)": 4.79}}, "before the top": {"distances_Å": {"M–X": 1.66, "M–Y": 2.94, "Y–H": 1.02, "X–H": 1.82}, "Bader_charges": {"M": 3.22, "X": -1.47, "Y": -1.28, "H": 0.46}, "Y's_neighbours_Å": "H 1.02, H 1.02, H 1.03, Zn 1.96", "other_bonds_changed": {"made": {"O–Zn": 9, "Zn–N(Y)": 1}, "parted": {"O–Zn": 7}}, "gap_at_Γ_eV": {"r²SCAN+rVV10": 2.63, "PBE0-D3(BJ)": 4.72}}, "top": {"distances_Å": {"M–X": 1.78, "M–Y": 2.27, "Y–H": 1.58, "X–H": 1.03}, "Bader_charges": {"M": 3.19, "X": -1.44, "Y": -1.44, "H": 0.65}, "other_bonds_changed": {"made": {"O–Zn": 7, "Zn–N(Y)": 1}, "parted": {"O–Zn": 7}}, "gap_at_Γ_eV": {"r²SCAN+rVV10": 2.22, "PBE0-D3(BJ)": 4.17}}, "products": {"distances_Å": {"M–X": 1.83, "M–Y": 1.87, "Y–H": 3.39, "X–H": 0.98}, "Bader_charges": {"M": 3.21, "X": -1.38, "Y": -1.49, "H": 0.64}, "Y's_neighbours_Å": "H 1.03, H 1.03, Si 1.87, Zn 1.98", "other_bonds_changed": {"made": {"O–Zn": 7, "Zn–N(Y)": 1}, "parted": {"O–Zn": 7}}, "gap_at_Γ_eV": {"r²SCAN+rVV10": 2.44, "PBE0-D3(BJ)": 4.5}}, "atoms_about_M_at_the_top_Å": "Si(M) 0.00 0.00 0.00; O -1.27 1.00 0.03; O 1.35 0.26 0.89; O -0.73 -1.26 0.80; O(X) 0.31 -0.69 -1.61; H(H) 0.67 0.24 -1.86; N(Y) 0.94 1.66 -1.22; H 1.07 2.29 -0.43; H 0.30 2.12 -1.88; Zn -2.83 0.02 -0.77; Zn 2.58 -1.23 0.82; O 1.53 -2.74 0.02; Zn 1.95 -1.75 -2.15; Zn -1.12 -1.22 -3.07; Zn 2.86 1.58 -1.61; O 3.23 -0.33 -1.76; O 3.19 2.85 0.04; O -0.54 2.66 -3.43; O 1.94 3.82 -3.00", "rates": {"25 °C": {"log10_prefactor_per_s": 14.3, "log10_rate_once_there_per_s": -13.8, "log10_rate_at_1_bar_per_s": -27.4, "its_range_over_the_methods": [-33.1, -25.4], "free_energy_of_reaction_eV": 1.99}, "400 °C": {"log10_prefactor_per_s": 13.5, "log10_rate_once_there_per_s": 1.1, "log10_rate_at_1_bar_per_s": -9.8, "its_range_over_the_methods": [-12.3, -8.9], "free_energy_of_reaction_eV": 2.65}, "900 °C": {"log10_prefactor_per_s": 13.3, "log10_rate_once_there_per_s": 6.1, "log10_rate_at_1_bar_per_s": -3.6, "its_range_over_the_methods": [-5.1, -3.1], "free_energy_of_reaction_eV": 3.48}}}}, {"cell": 3, "atoms_M_and_X": [70, 7], "chosen_for": "low products", "outcome": "The path has one saddle. The barrier counts from another minimum of the molecule's, which lies 0.20 eV under the path's start. The molecule rests on another atom than M, and the barrier includes its move from there, where it may split more easily. With the rest of the film held, the reacting atoms have no unstable vibration at the top, so their softest stands in for it, and any rate is rougher. The products' lowest form is 0.39 eV under the path's own end.", "over_the_free_gas_and_the_bare_film_eV": {"before the top": {"r²SCAN+rVV10": 1.27, "r²SCAN": 1.59, "rev-vdW-DF2": 1.5, "PBE0-D3(BJ)": 1.31}, "top": {"r²SCAN+rVV10": 1.62, "r²SCAN": 1.94, "rev-vdW-DF2": 1.64, "PBE0-D3(BJ)": 1.7}, "products": {"r²SCAN+rVV10": -0.41, "r²SCAN": -0.07, "rev-vdW-DF2": -0.4, "PBE0-D3(BJ)": -0.32}}, "barrier_eV": {"r²SCAN+rVV10": 0.35, "r²SCAN": 0.35, "rev-vdW-DF2": 0.14, "PBE0-D3(BJ)": 0.38}, "r²SCAN+rVV10": {"zero-point_energies_to_add_eV": {"before the top": 0.2, "top": 0.12, "products": 0.12}, "bare_film": {"M's_neighbours_Å": "O 1.61, O 1.61, O 1.65, O 1.66", "X's_neighbours_Å": "Si 1.65, Zn 1.93, Zn 2.29", "angles_at_X_from_M_degrees": [119, 123], "distances_Å": {"M–X": 1.65}, "Bader_charges": {"M": 3.22, "X": -1.48}, "gap_at_Γ_eV": {"r²SCAN+rVV10": 2.74, "PBE0-D3(BJ)": 4.85}}, "before the top": {"distances_Å": {"M–X": 1.62, "M–Y": 3.05, "Y–H": 1.02, "X–H": 2.24}, "Bader_charges": {"M": 3.22, "X": -1.5, "Y": -1.31, "H": 0.5}, "Y's_neighbours_Å": "H 1.02, H 1.02, H 1.02, Zn 1.91", "other_bonds_changed": {"made": {"Zn–N(Y)": 1}, "parted": {"O(X)–Zn": 1}}, "gap_at_Γ_eV": {"r²SCAN+rVV10": 2.65, "PBE0-D3(BJ)": 4.74}}, "top": {"distances_Å": {"M–X": 2.31, "M–Y": 1.8, "Y–H": 1.02, "X–H": 1.82}, "Bader_charges": {"M": 3.18, "X": -1.27, "Y": -1.55, "H": 0.48}, "other_bonds_changed": {"made": {"O–Zn": 1, "O(X)–Zn": 1}, "parted": {"O–Zn": 1}}, "gap_at_Γ_eV": {"r²SCAN+rVV10": 2.56, "PBE0-D3(BJ)": 4.58}}, "products": {"distances_Å": {"M–X": 3.71, "M–Y": 1.75, "Y–H": 3.28, "X–H": 0.98}, "Bader_charges": {"M": 3.19, "X": -1.27, "Y": -1.66, "H": 0.62}, "Y's_neighbours_Å": "H 1.02, H 1.04, Si 1.75, Zn 2.10", "other_bonds_changed": {"made": {"O–Zn": 3, "Zn–N(Y)": 1}, "parted": {"O–Zn": 4}}, "gap_at_Γ_eV": {"r²SCAN+rVV10": 2.63, "PBE0-D3(BJ)": 4.72}}, "atoms_about_M_at_the_top_Å": "Si(M) 0.00 0.00 0.00; O -0.06 1.38 0.81; O 1.00 -0.25 -1.27; O -1.50 -0.08 -0.78; N(Y) -0.24 -1.47 1.01; H -1.03 -1.25 1.64; O(X) 1.95 -0.43 1.17; H(H) 0.59 -1.57 1.60; H -0.46 -2.37 0.54; Zn -0.66 0.51 -2.55; Zn 0.51 -2.32 -1.73; Zn 2.98 -0.22 -0.67; Zn 0.37 1.44 2.71; Zn -2.48 -1.75 -0.64; O -1.86 -0.06 2.64; O -1.12 -3.30 -0.83; Zn 2.87 -2.15 1.08; O -3.17 -2.01 1.37; Zn 3.42 0.41 2.11; O 2.20 1.89 2.91; O -1.08 -2.81 3.04; Zn -1.05 -1.10 4.05; O 4.35 -0.95 0.59; Si 0.03 -3.97 3.21; O 1.42 -3.36 3.84", "rates": {"25 °C": {"log10_prefactor_per_s": 14.0, "log10_rate_once_there_per_s": 8.2, "log10_rate_at_1_bar_per_s": -24.7, "its_range_over_the_methods": [-30.1, -24.7], "free_energy_of_reaction_eV": 0.18}, "400 °C": {"log10_prefactor_per_s": 13.5, "log10_rate_once_there_per_s": 10.9, "log10_rate_at_1_bar_per_s": -8.6, "its_range_over_the_methods": [-11.0, -8.6], "free_energy_of_reaction_eV": 0.84}, "900 °C": {"log10_prefactor_per_s": 13.4, "log10_rate_once_there_per_s": 11.9, "log10_rate_at_1_bar_per_s": -3.0, "its_range_over_the_methods": [-4.4, -3.0], "free_energy_of_reaction_eV": 1.68}}}}, {"cell": 3, "atoms_M_and_X": [70, 26], "chosen_for": "being typical", "outcome": "The path has one saddle. The molecule rests on another atom than M, and the barrier includes its move from there, where it may split more easily. M and X stay bonded in the products.", "over_the_free_gas_and_the_bare_film_eV": {"before the top": {"r²SCAN+rVV10": 0.11, "r²SCAN": 0.44, "rev-vdW-DF2": 0.35, "PBE0-D3(BJ)": 0.16}, "top": {"r²SCAN+rVV10": 1.86, "r²SCAN": 2.2, "rev-vdW-DF2": 1.97, "PBE0-D3(BJ)": 1.91}, "products": {"r²SCAN+rVV10": 1.25, "r²SCAN": 1.62, "rev-vdW-DF2": 1.05, "PBE0-D3(BJ)": 1.41}}, "barrier_eV": {"r²SCAN+rVV10": 1.75, "r²SCAN": 1.76, "rev-vdW-DF2": 1.61, "PBE0-D3(BJ)": 1.74}, "r²SCAN+rVV10": {"zero-point_energies_to_add_eV": {"before the top": 0.17, "top": 0.07, "products": 0.14}, "top's_imaginary_wavenumber_with_the_rest_of_the_film_held_per_cm": 106, "bare_film": {"M's_neighbours_Å": "O 1.61, O 1.61, O 1.65, O 1.66", "X's_neighbours_Å": "Si 1.61, Zn 1.94, Zn 1.95", "angles_at_X_from_M_degrees": [108, 143], "distances_Å": {"M–X": 1.61}, "Bader_charges": {"M": 3.22, "X": -1.48}, "gap_at_Γ_eV": {"r²SCAN+rVV10": 2.74, "PBE0-D3(BJ)": 4.85}}, "before the top": {"distances_Å": {"M–X": 1.62, "M–Y": 3.14, "Y–H": 1.02, "X–H": 2.33}, "Bader_charges": {"M": 3.21, "X": -1.47, "Y": -1.29, "H": 0.45}, "Y's_neighbours_Å": "H 1.02, H 1.02, H 1.03, Zn 1.98", "other_bonds_changed": {"made": {"Zn–N(Y)": 1}}, "gap_at_Γ_eV": {"r²SCAN+rVV10": 2.69, "PBE0-D3(BJ)": 4.79}}, "top": {"distances_Å": {"M–X": 1.75, "M–Y": 2.25, "Y–H": 1.78, "X–H": 1.0}, "Bader_charges": {"M": 3.19, "X": -1.42, "Y": -1.48, "H": 0.64}, "other_bonds_changed": {"made": {"Zn–N(Y)": 1}}, "gap_at_Γ_eV": {"r²SCAN+rVV10": 2.58, "PBE0-D3(BJ)": 4.54}}, "products": {"distances_Å": {"M–X": 1.86, "M–Y": 1.86, "Y–H": 2.18, "X–H": 0.98}, "Bader_charges": {"M": 3.19, "X": -1.37, "Y": -1.5, "H": 0.63}, "Y's_neighbours_Å": "H 1.02, H 1.03, Si 1.86, Zn 2.00", "other_bonds_changed": {"made": {"O–Zn": 3, "Zn–N(Y)": 1}, "parted": {"O–Zn": 3}}, "gap_at_Γ_eV": {"r²SCAN+rVV10": 2.69, "PBE0-D3(BJ)": 4.77}}, "atoms_about_M_at_the_top_Å": "Si(M) 0.00 0.00 0.00; O -1.39 -0.79 -0.35; O 0.79 -0.70 1.27; O 0.68 -0.23 -1.52; O(X) -0.73 1.51 0.49; H(H) 0.05 2.09 0.24; N(Y) 1.69 1.48 -0.07; Zn -0.29 -2.18 -1.66; H 1.73 1.99 -0.96; Zn -0.72 0.53 -2.75; Zn 2.74 0.02 -1.04; Zn -0.35 1.53 2.54; H 2.02 2.19 0.59; Zn 2.68 0.38 1.82; O -2.38 0.14 2.40; O 1.55 1.96 2.66; O -0.78 2.54 -2.60; Zn -2.41 2.69 0.89; O -2.83 3.02 -0.96; O -1.64 3.06 2.61; O -0.49 4.40 -0.80; O 2.79 3.09 -2.00; O 2.62 3.91 1.28", "rates": {"25 °C": {"log10_prefactor_per_s": 14.5, "log10_rate_once_there_per_s": -15.1, "log10_rate_at_1_bar_per_s": -27.8, "its_range_over_the_methods": [-33.5, -27.8], "free_energy_of_reaction_eV": 1.86}, "400 °C": {"log10_prefactor_per_s": 13.7, "log10_rate_once_there_per_s": 0.6, "log10_rate_at_1_bar_per_s": -9.9, "its_range_over_the_methods": [-12.4, -9.9], "free_energy_of_reaction_eV": 2.51}, "900 °C": {"log10_prefactor_per_s": 13.5, "log10_rate_once_there_per_s": 6.0, "log10_rate_at_1_bar_per_s": -3.6, "its_range_over_the_methods": [-5.1, -3.6], "free_energy_of_reaction_eV": 3.34}}}}], "run_times": ["r²SCAN+rVV10 relaxation of the film alone, in VASP, 3 runs (112 atoms): 537 to 803 s each on 16 vCPUs (AMD EPYC, Intel Xeon).", "a search for the reaction's paths with the learned potential PET-MAD and D3(BJ), 3 runs (116 atoms): 7,455 to 9,236 s each on 8 vCPUs (AMD EPYC).", "r²SCAN+rVV10 search for the saddle and its two sides, in VASP, with the learned potential PET-MAD choosing the steps, 6 runs (116 atoms): 2,354 to 6,786 s each on 16 vCPUs (AMD EPYC).", "r²SCAN+rVV10 relaxation of the products, in VASP, with the learned potential PET-MAD choosing the steps, 6 runs (116 atoms): 329 to 640 s each on 16 vCPUs (AMD EPYC).", "single points in r²SCAN+rVV10, then rev-vdW-DF2, then r²SCAN, then PBE0-D3(BJ), in VASP, 23 runs (4 to 116 atoms): 165 to 4,708 s each on 16 vCPUs (AMD EPYC, Intel Xeon).", "r²SCAN+rVV10 vibrations of the reacting atoms, by finite differences, in VASP, 24 runs (112 to 116 atoms): 1,205 to 5,424 s each on 16 vCPUs (AMD EPYC, Intel Xeon).", "r²SCAN+rVV10 single points with no spin, opposed spins and as a triplet, in VASP, 12 runs (116 atoms): 1,080 to 2,486 s each on 16 vCPUs (AMD EPYC, Intel Xeon).", "r²SCAN+rVV10 relaxation of the film once the gas is taken out, in VASP, with the learned potential PET-MAD choosing the steps, 6 runs (112 atoms): 497 to 1,889 s each on 16 vCPUs (AMD EPYC, Intel Xeon).", "r²SCAN+rVV10 relaxation and vibrations of the free gas, in VASP (4 atoms): 650 s on 16 vCPUs (Intel Xeon)."]}